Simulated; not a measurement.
{"formula": "La6Zn7", "space_group": "R-3m", "property": "Bader charges", "method": {"name": "r²SCAN, with Bader's analysis of the density", "program": "our DFT code", "known_error": "In our tests on over 100 crystals, our DFT code's and VASP's mean charges of an element differed by 0.01 e in the median, and by about 0.3 e at most, in perchlorates, where our DFT code's match a calculation with all the electrons."}, "notes": ["Sites are numbered by element in the order of the structure's list, and are given only where an element's atoms differ by 0.05 e or more.", "A Bader charge is not an oxidation state: in a salt it's usually smaller, and in an alloy it also counts how the atoms share the space.", "Our own script averages the atoms' charges, and gives any maximum of the density on a bond between two like atoms of a non-metal or metalloid to those atoms.", "Electrons between the atoms, as in an electride, count as an atom's unless the density has a maximum there."], "values": {"mean_charges_e": {"La": 0.75, "Zn": -0.65}, "charges_of_unlike_sites_e": {"La1": 0.49, "La2": 1.02, "La3": 0.74, "Zn1": -0.52, "Zn2": -0.67}, "mean_basin_volumes_Å3": {"La": 27.0, "Zn": 21.4}}, "structure": {"cell": {"a": 5.826, "c": 31.828}, "sites": [["La", "6c", 0, 0, 0.1716], ["La", "6c", 0, 0, 0.3439], ["La", "6c", 0, 0, 0.4436], ["Zn", "3a", 0, 0, 0], ["Zn", "18h", 0.1547, 0.8453, 0.9296]], "relaxed_in": "r²SCAN", "starting_structure": "a calculated one from the Alexandria database"}, "ground_state": {"method": "r²SCAN", "program": "our DFT code", "energy_above_hull_meV_per_atom": 95, "magnetic_order": "none"}, "run_times": {"this_property": ["Our DFT code, r²SCAN single point with Bader charges (13 atoms, 338 k-points): 24 s on 4 vCPUs (AMD EPYC)."]}}